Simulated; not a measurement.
{"formula": "RhGe", "space_group": "P2_13", "property": "plasma frequency and Fermi velocity", "method": {"name": "r²SCAN", "program": "The DFT code and BoltzTraP2 26.3.1", "known_error": "In our tests on 28 metals, its plasma frequencies missed the measured ones by 13% in the median and were mostly too high, most of all in the magnets Fe and FeSn, at 1.7 and 2.6 times the measured."}, "notes": ["BoltzTraP2 interpolated the bands from 238 irreducible k-points. The sums over the Fermi surface are at 300 K, without spin–orbit coupling. The plasma frequency is Drude's, unscreened. All electrons are taken to have one mean free path λ, which isn't calculated. Correlations that make electrons heavier are left out.", "The remaining notes are on the crystal's structure and ground state.", "A real form can lie above another if it is made at high pressure or temperature. DFT can also misrank two forms, as r²SCAN puts rutile above anatase, and hcp Co above bcc."], "structure": {"cell": {"a": 4.906}, "sites": [["Rh", "4a", 0.1172, 0.1172, 0.1172], ["Ge", "4a", 0.8337, 0.8337, 0.8337]], "relaxed_in": "r²SCAN", "starting_structure": "a calculated one from the Materials Project"}, "values": {"plasma_frequency_eV": 1.69, "rms_fermi_velocity_1e5_m_per_s": 3.45, "resistivity_times_mean_free_path_1e-16_ohm_m2": 61.4}, "ground_state": {"method": "r²SCAN", "program": "dft", "energy_above_hull_meV_per_atom": 66, "magnetic_order": "none"}, "notes_on_the_results": {"notes": ["The remaining notes are on the crystal's structure and ground state.", "The crystal lies 66 meV per atom above another structure of this formula, a measured one (COD 9008941) in space group Pnma."]}, "run_times": {"this_property": ["r²SCAN single point with band energies, 2 runs (8 atoms, 432 k-points): 12 s (bands at 48 k-points) and 20 s (bands at 121 k-points) on 4 vCPUs (AMD EPYC).", "r²SCAN single point with band energies, 3 runs (8 atoms, 432 k-points): from 11 s (bands at 238 k-points) to 20 s (bands at 320 k-points) on 16 vCPUs, summing to 45 s.", "BoltzTraP2, band interpolation and Boltzmann transport, 3 runs (8 atoms, 4 bands): from 2 s (48 irreducible k-points) to 4 s (238 irreducible k-points) on 4 vCPUs (Intel Xeon), summing to 10 s.", "Together these used 15 vCPU-minutes."]}}